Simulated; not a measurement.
{"formula": "Ba6PtTi5O18", "space_group": "P3m1", "property": "electric field gradients and quadrupole couplings", "method": {"name": "r²SCAN", "program": "dft", "known_error": "In our tests on 74 crystals, 83 quadrupole couplings of various elements lay typically 10% from the measured ones, and within 25% four times in five, though small ones can be far off."}, "notes": ["The gradients are for atoms at rest. Vzz is the tensor's principal value of largest size. A coupling is the size of eQVzz/h, for the isotope's tabulated quadrupole moment Q (Stone, IAEA, INDC(NDS)-0833, 2021). A site's number counts its element's sites in the structure's order.", "Spin–orbit coupling is left out, which can move the gradients at and beside Pt. In our tests it moved some heavy elements' by next to nothing, and Bi's in Bi₂Se₃ by over half.", "The remaining notes are on the crystal's structure and ground state.", "In our tests on compounds of Rh, Ir, Pd, Pt or Au with oxygen or a halogen, the gap in r²SCAN was typically 30 to 50% narrower than HSE06's, which may itself be too wide.", "With spin–orbit coupling a gap in r²SCAN is usually too narrow, so it needn't be nearer the real one than the gap without."], "values": {"sites": {"Ba1": {"Vzz_1e21_V_per_m2": 2.7, "asymmetry": 0.0, "isotope": "137Ba", "quadrupole_coupling_size_MHz": 15.4, "highest_NQR_line_MHz": 7.72}, "Ba2": {"Vzz_1e21_V_per_m2": 1.44, "asymmetry": 0.0, "isotope": "137Ba", "quadrupole_coupling_size_MHz": 8.24, "highest_NQR_line_MHz": 4.12}, "Ba3": {"Vzz_1e21_V_per_m2": 1.7, "asymmetry": 0.0, "isotope": "137Ba", "quadrupole_coupling_size_MHz": 9.72, "highest_NQR_line_MHz": 4.86}, "Ba4": {"Vzz_1e21_V_per_m2": 3.33, "asymmetry": 0.0, "isotope": "137Ba", "quadrupole_coupling_size_MHz": 19.0, "highest_NQR_line_MHz": 9.49}, "Ba5": {"Vzz_1e21_V_per_m2": 4.84, "asymmetry": 0.0, "isotope": "137Ba", "quadrupole_coupling_size_MHz": 27.6, "highest_NQR_line_MHz": 13.8}, "Ba6": {"Vzz_1e21_V_per_m2": 0.99, "asymmetry": 0.0, "isotope": "137Ba", "quadrupole_coupling_size_MHz": 5.67, "highest_NQR_line_MHz": 2.84}, "Pt": {"Vzz_1e21_V_per_m2": null}, "Ti1": {"Vzz_1e21_V_per_m2": 1.16, "asymmetry": 0.0, "Vzz_axis": "along c", "isotope": "49Ti", "quadrupole_coupling_size_MHz": 6.91, "highest_NQR_line_MHz": 1.48}, "Ti2": {"Vzz_1e21_V_per_m2": 1.44, "asymmetry": 0.0, "Vzz_axis": "along c", "isotope": "49Ti", "quadrupole_coupling_size_MHz": 8.62, "highest_NQR_line_MHz": 1.85}, "Ti3": {"Vzz_1e21_V_per_m2": 1.38, "asymmetry": 0.0, "Vzz_axis": "along c", "isotope": "49Ti", "quadrupole_coupling_size_MHz": 8.21, "highest_NQR_line_MHz": 1.76}, "Ti4": {"Vzz_1e21_V_per_m2": 1.02, "asymmetry": 0.0, "Vzz_axis": "along c", "isotope": "49Ti", "quadrupole_coupling_size_MHz": 6.09, "highest_NQR_line_MHz": 1.3}, "Ti5": {"Vzz_1e21_V_per_m2": -1.69, "asymmetry": 0.0, "Vzz_axis": "along c", "isotope": "49Ti", "quadrupole_coupling_size_MHz": 10.1, "highest_NQR_line_MHz": 2.16}, "O1": {"Vzz_1e21_V_per_m2": 1.73, "asymmetry": 0.33, "isotope": "17O", "quadrupole_coupling_size_MHz": 1.07, "highest_NQR_line_MHz": 0.314}, "O2": {"Vzz_1e21_V_per_m2": 9.49, "asymmetry": 0.04, "isotope": "17O", "quadrupole_coupling_size_MHz": 5.88, "highest_NQR_line_MHz": 1.76}, "O3": {"Vzz_1e21_V_per_m2": 1.62, "asymmetry": 0.1, "isotope": "17O", "quadrupole_coupling_size_MHz": 1.0, "highest_NQR_line_MHz": 0.3}, "O4": {"Vzz_1e21_V_per_m2": 2.0, "asymmetry": 0.04, "isotope": "17O", "quadrupole_coupling_size_MHz": 1.24, "highest_NQR_line_MHz": 0.372}, "O5": {"Vzz_1e21_V_per_m2": -2.14, "asymmetry": 0.61, "isotope": "17O", "quadrupole_coupling_size_MHz": 1.32, "highest_NQR_line_MHz": 0.374}, "O6": {"Vzz_1e21_V_per_m2": 13.9, "asymmetry": 0.28, "isotope": "17O", "quadrupole_coupling_size_MHz": 8.58, "highest_NQR_line_MHz": 2.54}}}, "structure": {"cell": {"a": 5.732, "c": 14.091}, "sites": [["Ba", "1a", 0, 0, 0], ["Ba", "1a", 0, 0, 0.3074], ["Ba", "1b", "1/3", "2/3", 0.1535], ["Ba", "1b", "1/3", "2/3", 0.6533], ["Ba", "1c", "2/3", "1/3", 0.4965], ["Ba", "1c", "2/3", "1/3", 0.8077], ["Pt", "1a", 0, 0, 0.7487], ["Ti", "1a", 0, 0, 0.5526], ["Ti", "1b", "1/3", "2/3", 0.3987], ["Ti", "1b", "1/3", "2/3", 0.9012], ["Ti", "1c", "2/3", "1/3", 0.0541], ["Ti", "1c", "2/3", "1/3", 0.2448], ["O", "3d", 0.1664, 0.8336, 0.4882], ["O", "3d", 0.1707, 0.8293, 0.8313], ["O", "3d", 0.4973, 0.5027, 0.3281], ["O", "3d", 0.5, 0.5, 0.9908], ["O", "3d", 0.8161, 0.1839, 0.1596], ["O", "3d", 0.8487, 0.1513, 0.6566]], "relaxed_in": "r²SCAN", "starting_structure": "a calculated one from the Materials Project"}, "ground_state": {"method": "r²SCAN", "program": "dft", "energy_above_hull_meV_per_atom": 0, "magnetic_order": "none"}, "notes_on_the_results": {"notes": ["In 10²¹ V/m², Vzz comes out as −1.14 (asymmetry 0.00) at Pt. That isn't given as a value, since it's what is left of large parts that cancel, on which our codes have disagreed."]}, "run_times": {"this_property": ["r²SCAN single point with electric field gradients (30 atoms, 144 k-points): 22 s on 16 vCPUs (AMD EPYC)."]}}